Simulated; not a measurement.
{"material": "Ir(111) on HfO₂(110) (polar orthorhombic hafnia structure)", "family": "metal films on oxides and halides", "design": {"metal": "Ir(111)", "substrate": "o-HfO2(110)"}, "interface": "Ir(111) on HfO₂(110) (polar orthorhombic hafnia structure)", "metal_structure": "fcc", "model": "A clean film on a clean face, at 0 K. It is strained to a common cell with at least six of its atoms to a layer, and never to a smaller one or a multiple of that, even where the two lattices match, so it usually meets the face at many different sites. The work of adhesion is the work to part them, or twice the metal's surface energy if that is less. The contact angle follows from it by the Young–Dupré equation.", "method": "r²SCAN+rVV10 with PAW at 450 eV, in the DFT code. The learned potential PET-MAD searched for the face's reconstruction and the film's placing, and DFT relaxed the lowest that it found, with the ceramic's lower half held and the film's outer layers rigid. There is no dipole correction. Each material's crystal and surface energy, and an insulator's band edges, were calculated once beforehand, and aren't among this design's timed runs.", "check_against_measurements": {"summary": "The work of adhesion was compared with published wetting, mostly read at second hand (Harding 1970, Ogino 1973, Li 1992, Gladkikh 2015, and others). Nearly all is of liquid drops, whose works were divided by 0.78, the median ratio of the liquids' measured tensions to the calculated surface energies. On 46 pairs, changes were 0.73 J/m² off, against 0.84 for predicting none, but changes of substrate alone were no better than predicting none, and Fe, Co and Ni on silica came out about 1 J/m² too low. So the least change is supported only for a change of metal. A single contact angle, fitted to all pairs, does better, at 0.60. Pairs that reacted in the laboratory were left out, though some are allowed here, such as Ti on MgO. The angle was not scored, and the height and the barrier are unchecked. Three pairs that were found later, on Y₂O₃ and BaTiO₃, were missed by 0.4 to 0.6 J/m², and leave those figures nearly as they are. Only 16 of the listed crystals were compared, so the rest are unchecked, as are films of Sb, Bi and compounds.", "properties": {"work of adhesion": {"bar": "missed, with an error in a change of 0.73 J/m² where at most 0.45 was allowed, and 73% of signs right where 80% were needed", "least_change_taken_as_resolved": "0.8 J/m²"}}, "failed": {"a work of adhesion's change between two substrates": "an error in a change of 0.68 J/m², against a bar of 0.45 and 0.60 for predicting no change"}}, "work_of_adhesion_J_per_m2": 1.9, "work_to_part_J_per_m2": 1.9, "work_to_part_before_sides_relax_J_per_m2": 2.55, "work_to_part_by_PET_MAD_J_per_m2": 1.28, "contact_angle_degrees": 110, "metal_surface_energy_J_per_m2": 2.91, "ceramic_surface_energy_mean_of_both_faces_J_per_m2": 2.02, "first_layer_above_highest_ceramic_atom_angstrom": 2.09, "first_layer_to_nearest_ceramic_atom": {"Ir–O": {"least_angstrom": 2.07, "mean_angstrom": 2.62}, "Ir–Hf": {"least_angstrom": 2.65, "mean_angstrom": 3.06}}, "in_the_top_angstrom_of_a_cell_of_the_bare_face": "4 O and 2 Hf", "area_angstrom2": 73.1, "film_principal_strains": [0.0513, -0.0066], "angle_as_laid_between_film_shortest_in_plane_bond_and_face_shortest_repeat_degrees": 13.5, "k_mesh": [4, 3, 1], "electron_barrier_with_HSE06_edges_eV": 3.21, "ceramic_HSE06_gap_on_its_mesh_eV": 6.14, "barrier_range_over_the_middle_atoms_eV": 0.46, "barrier_definition": "The bulk's HSE06 conduction edge, lined up on the electrostatic potential at the slab's middle atoms, less the slab's r²SCAN+rVV10 Fermi level. The range is the span of those atoms' line-ups. That span is between single sites of a thin, relaxed slab, and isn't the mean's error. In 173 test designs the innermost atoms alone moved the mean by at most about 0.25 eV.", "bulk_HSE06_and_r2SCAN_edges_seconds_on_16_CPUs": 103, "crystals": ["HfO₂ is indexed in Pca21, with a = 5.230 Å, b = 5.018 Å, c = 5.045 Å, as DFT relaxed it. It started from the Materials Project's entry mp-685097, which PET-MAD relaxed first."], "structure_relaxed_by_PET_MAD": {"cell_angstrom": [[-7.248, 0.0, 0.0], [0.0, -10.09, 0.0], [0.0, 0.0, 29.14]], "elements": ["O", "O", "O", "O", "O", "O", "Hf", "Hf", "Hf", "Hf", "O", "O", "O", "O", "Hf", "Hf", "Hf", "Hf", "O", "O", "O", "O", "O", "O", "O", "O", "O", "O", "O", "O", "Hf", "Hf", "Hf", "Hf", "O", "O", "O", "O", "Hf", "Hf", "Hf", "Hf", "O", "O", "O", "O", "O", "O", "O", "O", "O", "O", "O", "O", "Hf", "Hf", "Hf", "Hf", "O", "O", "O", "O", "Hf", "Hf", "Hf", "Hf", "O", "O", "O", "O", "O", "O", "Ir", "Ir", "Ir", "Ir", "Ir", "Ir", "Ir", "Ir", "Ir", "Ir", "Ir", "Ir", "Ir", "Ir", "Ir", "Ir", "Ir", "Ir", "Ir", "Ir", "Ir", "Ir", "Ir", "Ir", "Ir", "Ir", "Ir", "Ir", "Ir", "Ir", "Ir", "Ir", "Ir", "Ir", "Ir", "Ir", "Ir", "Ir", "Ir", "Ir", "Ir", "Ir", "Ir", "Ir"], "positions_angstrom": [[-2.454, -3.844, 5.5], [-2.454, -8.888, 5.5], [-6.848, -1.65, 5.515], [-6.848, -6.695, 5.515], [-2.361, -1.231, 5.672], [-2.361, -6.276, 5.672], [-4.039, -5.038, 5.947], [-4.039, -10.083, 5.947], [-0.706, -5.118, 5.973], [-0.706, -0.073, 5.973], [-5.944, -4.218, 6.04], [-5.944, -9.263, 6.04], [-4.441, -1.812, 6.796], [-4.441, -6.856, 6.796], [-2.484, -2.536, 7.228], [-2.484, -7.581, 7.228], [-6.286, -2.503, 7.247], [-6.286, -7.548, 7.247], [-0.796, -3.778, 7.596], [-0.796, -8.823, 7.596], [-3.631, -4.327, 7.706], [-3.631, -9.372, 7.706], [-0.757, -1.235, 7.702], [-0.757, -6.28, 7.702], [-5.897, -3.79, 9.059], [-5.897, -8.834, 9.059], [-3.083, -1.828, 9.101], [-3.083, -6.873, 9.101], [-5.81, -1.258, 9.154], [-5.81, -6.303, 9.154], [-0.362, -5.029, 9.394], [-0.362, -10.074, 9.394], [-4.152, -5.066, 9.566], [-4.152, -0.022, 9.566], [-2.184, -4.352, 9.977], [-2.184, -9.397, 9.977], [-0.69, -1.815, 10.419], [-0.674, -6.851, 10.449], [-5.99, -2.524, 10.848], [-5.973, -7.584, 10.85], [-2.502, -2.531, 11.005], [-2.479, -7.579, 11.011], [-4.338, -3.789, 11.214], [-4.307, -8.837, 11.249], [-7.071, -4.304, 11.288], [-7.047, -9.375, 11.305], [-4.214, -1.266, 11.333], [-4.182, -6.322, 11.319], [-2.244, -3.794, 12.729], [-2.12, -8.822, 12.734], [-6.556, -1.77, 12.714], [-6.468, -6.861, 12.719], [-2.046, -1.277, 12.798], [-2.002, -6.321, 12.858], [-3.86, -5.085, 13.034], [-3.816, -10.105, 13.041], [-0.354, -5.08, 13.1], [-0.373, -0.008, 13.15], [-5.655, -4.329, 13.584], [-5.633, -9.44, 13.664], [-4.187, -1.782, 14.145], [-4.108, -6.897, 14.103], [-2.26, -2.595, 14.497], [-2.178, -7.594, 14.558], [-6.058, -2.576, 14.528], [-5.952, -7.611, 14.578], [-0.58, -3.755, 14.624], [-0.472, -8.766, 14.801], [-3.361, -4.384, 14.964], [-3.086, -9.408, 14.935], [-0.542, -1.306, 14.933], [-0.218, -6.246, 14.957], [-7.458, -8.637, 17.022], [-12.008, -7.606, 17.14], [-9.418, -6.688, 17.169], [-8.04, -11.304, 17.032], [-5.427, -10.403, 17.15], [-10.14, -9.509, 17.007], [-8.678, -14.022, 17.161], [-6.009, -13.089, 17.198], [-10.699, -12.197, 17.135], [-6.825, -15.948, 16.995], [-11.282, -14.882, 16.952], [-8.978, -8.273, 19.255], [-6.352, -7.361, 19.229], [-10.931, -6.376, 19.281], [-9.593, -10.969, 19.219], [-6.989, -10.076, 19.257], [-11.577, -9.162, 19.28], [-10.266, -13.749, 19.264], [-7.632, -12.826, 19.287], [-12.257, -11.904, 19.341], [-8.28, -15.592, 19.307], [-5.682, -14.767, 19.187], [-10.519, -7.956, 21.426], [-7.883, -7.039, 21.426], [-5.248, -6.122, 21.426], [-11.178, -10.708, 21.426], [-8.542, -9.79, 21.426], [-5.907, -8.873, 21.426], [-11.837, -13.459, 21.426], [-9.201, -12.542, 21.426], [-6.566, -11.625, 21.426], [-9.86, -15.294, 21.426], [-7.224, -14.377, 21.426], [-7.444, -8.567, 23.64], [-12.057, -7.65, 23.64], [-9.421, -6.733, 23.64], [-8.103, -11.319, 23.64], [-5.467, -10.402, 23.64], [-10.08, -9.485, 23.64], [-8.762, -14.071, 23.64], [-6.126, -13.154, 23.64], [-10.739, -12.236, 23.64], [-6.785, -15.905, 23.64], [-11.398, -14.988, 23.64]]}, "structure_relaxed_by_DFT": {"cell_angstrom": [[-7.248, 0.0, 0.0], [0.0, -10.09, 0.0], [0.0, 0.0, 29.14]], "elements": ["O", "O", "O", "O", "O", "O", "Hf", "Hf", "Hf", "Hf", "O", "O", "O", "O", "Hf", "Hf", "Hf", "Hf", "O", "O", "O", "O", "O", "O", "O", "O", "O", "O", "O", "O", "Hf", "Hf", "Hf", "Hf", "O", "O", "O", "O", "Hf", "Hf", "Hf", "Hf", "O", "O", "O", "O", "O", "O", "O", "O", "O", "O", "O", "O", "Hf", "Hf", "Hf", "Hf", "O", "O", "O", "O", "Hf", "Hf", "Hf", "Hf", "O", "O", "O", "O", "O", "O", "Ir", "Ir", "Ir", "Ir", "Ir", "Ir", "Ir", "Ir", "Ir", "Ir", "Ir", "Ir", "Ir", "Ir", "Ir", "Ir", "Ir", "Ir", "Ir", "Ir", "Ir", "Ir", "Ir", "Ir", "Ir", "Ir", "Ir", "Ir", "Ir", "Ir", "Ir", "Ir", "Ir", "Ir", "Ir", "Ir", "Ir", "Ir", "Ir", "Ir", "Ir", "Ir", "Ir", "Ir"], "positions_angstrom": [[-2.454, -3.844, 5.5], [-2.454, -8.888, 5.5], [-6.848, -1.65, 5.515], [-6.848, -6.695, 5.515], [-2.361, -1.231, 5.672], [-2.361, -6.276, 5.672], [-4.039, -5.038, 5.947], [-4.039, -10.083, 5.947], [-0.706, -5.118, 5.973], [-0.706, -0.073, 5.973], [-5.944, -4.218, 6.04], [-5.944, -9.263, 6.04], [-4.441, -1.812, 6.796], [-4.441, -6.856, 6.796], [-2.484, -2.536, 7.228], [-2.484, -7.581, 7.228], [-6.286, -2.503, 7.247], [-6.286, -7.548, 7.247], [-0.796, -3.778, 7.596], [-0.796, -8.823, 7.596], [-3.631, -4.327, 7.706], [-3.631, -9.372, 7.706], [-0.757, -1.235, 7.702], [-0.757, -6.28, 7.702], [-5.897, -3.79, 9.059], [-5.897, -8.834, 9.059], [-3.083, -1.828, 9.101], [-3.083, -6.873, 9.101], [-5.81, -1.258, 9.154], [-5.81, -6.303, 9.154], [-0.362, -5.029, 9.394], [-0.362, -10.074, 9.394], [-4.152, -5.066, 9.566], [-4.152, -0.022, 9.566], [-2.184, -4.352, 9.977], [-2.184, -9.397, 9.977], [-0.691, -1.832, 10.393], [-0.675, -6.872, 10.415], [-5.996, -2.524, 10.846], [-5.974, -7.578, 10.845], [-2.499, -2.525, 10.999], [-2.478, -7.566, 11.006], [-4.341, -3.788, 11.216], [-4.31, -8.833, 11.243], [-7.062, -4.322, 11.283], [-7.027, -9.393, 11.291], [-4.225, -1.266, 11.321], [-4.188, -6.318, 11.305], [-2.228, -3.791, 12.71], [-2.102, -8.819, 12.692], [-6.592, -1.795, 12.698], [-6.487, -6.856, 12.69], [-2.05, -1.27, 12.764], [-1.994, -6.31, 12.825], [-3.873, -5.072, 13.013], [-3.818, -10.096, 13.011], [-0.365, -5.065, 13.116], [-0.381, 0.001, 13.132], [-5.679, -4.325, 13.591], [-5.631, -9.464, 13.655], [-4.209, -1.801, 14.07], [-4.1, -6.929, 14.006], [-2.287, -2.564, 14.472], [-2.179, -7.578, 14.524], [-6.066, -2.567, 14.522], [-5.928, -7.617, 14.547], [-0.643, -3.774, 14.71], [-0.464, -8.75, 14.768], [-3.368, -4.404, 14.908], [-3.035, -9.434, 14.877], [-0.559, -1.294, 14.893], [-0.182, -6.246, 14.916], [-7.42, -8.65, 16.951], [-11.964, -7.631, 17.05], [-9.388, -6.732, 17.088], [-7.978, -11.317, 16.982], [-5.378, -10.42, 17.052], [-10.094, -9.531, 16.939], [-8.586, -14.055, 17.009], [-5.948, -13.099, 17.128], [-10.661, -12.21, 17.047], [-6.791, -15.993, 16.943], [-11.225, -14.902, 16.902], [-8.945, -8.296, 19.162], [-6.308, -7.377, 19.14], [-10.894, -6.383, 19.189], [-9.555, -10.996, 19.14], [-6.95, -10.096, 19.167], [-11.545, -9.184, 19.185], [-10.208, -13.764, 19.15], [-7.6, -12.848, 19.184], [-12.203, -11.897, 19.247], [-8.255, -15.594, 19.195], [-5.659, -14.795, 19.108], [-10.486, -7.978, 21.325], [-7.85, -7.061, 21.325], [-5.214, -6.144, 21.325], [-11.145, -10.73, 21.325], [-8.509, -9.813, 21.325], [-5.873, -8.895, 21.325], [-11.804, -13.482, 21.325], [-9.168, -12.564, 21.325], [-6.532, -11.647, 21.325], [-9.827, -15.316, 21.325], [-7.191, -14.399, 21.325], [-7.411, -8.59, 23.539], [-12.023, -7.672, 23.539], [-9.388, -6.755, 23.539], [-8.07, -11.341, 23.539], [-5.434, -10.424, 23.539], [-10.046, -9.507, 23.539], [-8.728, -14.093, 23.539], [-6.093, -13.176, 23.539], [-10.705, -12.259, 23.539], [-6.752, -15.928, 23.539], [-11.364, -15.01, 23.539]]}, "run_times": ["search of a film's placings with PET-MAD (116 atoms): 95 s on 16 vCPUs (AMD EPYC).", "r²SCAN+rVV10 relaxation of a slab, 5 runs (44 to 116 atoms): 30 to 494 s each on 16 vCPUs (AMD EPYC).", "r²SCAN+rVV10 levels of a slab (116 atoms): 158 s on 16 vCPUs (AMD EPYC)."]}